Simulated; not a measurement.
{"formula": "BeSnAsP", "space_group": "I2_12_12_1", "property": "band gap under pressure", "method": {"name": "r²SCAN, from cells of slightly less and more volume with the shape and atoms relaxed, at 0 K", "program": "dft", "known_error": "In our tests of r²SCAN on nine mostly stiff crystals without moments, the gap's dE/d ln V was on average 1.0 eV from the measured one and its dE/dP 7 meV per GPa, though a soft crystal's error per GPa can be many times that."}, "notes": ["The slopes leave out spin–orbit coupling, which can change them."], "values": {"gap_slope_with_pressure_meV_per_GPa": -22.7, "gap_slope_with_log_volume_eV": 1.67, "least_direct_gap_slope_with_log_volume_eV": 1.92, "hydrostatic_bulk_modulus_GPa": 73.4}, "structure": {"cell": {"a": 5.509, "b": 5.508, "c": 11.087}, "sites": [["Be", "4c", 0, 0.25, 0.1321], ["Sn", "4c", 0, 0.25, 0.6268], ["As", "4b", 0.25, 0.443, 0], ["P", "4a", 0.2026, 0, 0.25]], "relaxed_in": "r²SCAN", "starting_structure": "a calculated one from the Open Quantum Materials Database"}, "ground_state": {"method": "r²SCAN", "program": "dft", "energy_above_hull_meV_per_atom": 8, "band_gap_eV": 0.99, "band_gap_with_spin_orbit_eV": 0.95, "magnetic_order": "none"}, "notes_on_the_results": {"notes": ["With 2% less and more volume (steps of 0.02 in ln V), and the shape and atoms relaxed, the pressure changes by +1.53 and −1.41 GPa, which is a bulk modulus of 73.4 GPa. Each 1% of volume changes a by 0.33%, b by 0.32% and c by 0.34%.", "The r²SCAN gap changes by −34 meV when squeezed and by +33 meV when stretched, so dE/d ln V is 1.67 eV and dE/dP is −22.7 meV per GPa.", "The least direct gap changes by −40 meV when squeezed and by +37 meV when stretched, so its dE/d ln V is 1.92 eV and its dE/dP is −26.1 meV per GPa.", "The remaining notes are on the crystal's structure and ground state.", "At its size, the gap in r²SCAN is typically 20 to 40% too narrow, by our tests, and can be under half the real one."]}, "run_times": {"this_property": ["r²SCAN relaxation in a fixed cell, 6 runs (8 atoms, 245 k-points): from 7 s (1 step) to 14 s (5 steps) on 16 vCPUs (AMD EPYC), summing to 61 s.", "r²SCAN single point with band energies, 3 runs (8 atoms, bands at 33 k-points): from 12 s (48 k-points) to 14 s (128 k-points) on 4 vCPUs (AMD EPYC), summing to 39 s.", "Together these used 19 vCPU-minutes."]}}